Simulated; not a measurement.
{"formula": "CrVO2Br2", "space_group": "Pmm2", "property": "refractive index and optical absorption", "method": {"name": "r²SCAN+U+rVV10 by independent particles, moved to HSE06's gap, without excitons, local fields, phonons or spin–orbit coupling", "program": "dft", "known_error": "We have no test on magnets, and in our tests on 54 other crystals with direct gaps over 1.2 eV, it missed the refractive index measured below the gap by 3% on average."}, "notes": ["HSE06 can hold up moments and open a false gap in a compound that is really a metal, as many with one d electron or a mixed valence are.", "The onsets share the error of HSE06's gap. In our tests on 44 magnetic insulators of 3d metals, HSE06 missed the measured gap, mostly an edge of absorption, by 0.7 eV on average, and was usually too wide.", "Coordinates of k are in the reciprocal axes of the conventional cell.", "The remaining notes are on the crystal's structure and ground state.", "In our tests on oxides, the gap in r²SCAN with a U missed measured ones by 0.5 eV on average, and was about as often too wide as too narrow.", "r²SCAN+U+rVV10 can choose the wrong magnetic order, or give one to a crystal that really has none."], "caution": "Some of these results are doubtful; see the notes after them.", "structure": {"cell": {"a": 3.352, "b": 3.821, "c": 8.313}, "sites": [["Cr", "1a", 0, 0, 0], ["V", "1d", 0.5, 0.5, 0.2063], ["O", "1b", 0, 0.5, 0.0561], ["O", "1c", 0.5, 0, 0.1445], ["Br", "1b", 0, 0.5, 0.4321], ["Br", "1c", 0.5, 0, 0.7804]], "relaxed_in": "r²SCAN+U+rVV10 (U = 1 eV on Cr and 1 eV on V)", "starting_structure": "a calculated one from the Open Quantum Materials Database"}, "values": {"refractive_index_at_long_wavelengths": 2.11, "electronic_permittivity": 4.45, "refractive_index_at_589_nm": 2.2, "refractive_index_at_589_nm_by_polarisation": {"along a": 2.29, "along b": 2.12, "along c": 2.19}, "birefringence_at_long_wavelengths": 0.159, "birefringence_at_589_nm": 0.168, "abbe_number": null, "onset_of_direct_absorption_at_1_per_μm_eV": 2.93, "onset_above_band_gap_eV": 0.53, "onset_of_direct_absorption_at_10_per_μm_eV": 3.48, "direct_absorption_at_589_nm_per_μm": 0, "efficiency_of_an_ideal_solar_cell_0.5_μm_thick_by_direct_absorption_percent": 7.0}, "ground_state": {"method": "r²SCAN+U+rVV10", "program": "dft", "energy_above_hull_meV_per_atom": 43, "magnetic_order": "ferromagnetic", "kind_of_order_is_decided_in_this_method": false}, "notes_on_the_results": {"notes": ["Every transition is moved up by 1.48 eV, which makes the least direct gap 2.48 eV, as in HSE06. The band gap in HSE06 is 2.40 eV, and without phonons nothing is absorbed between the two.", "The transition across r²SCAN+U+rVV10's least direct gap, at the zone-boundary point k = (0.5, 0.5, 0), is forbidden or nearly so: its Kane energy 2|p|²/m is under 0.01 eV. No transition at that point up to 3.0 eV higher has a mean Kane energy of 1 eV.", "Direct absorption that is under 1 per μm, but can still matter in a thick piece, begins at the least direct gap of 2.48 eV.", "Some polarisation reaches 1 per μm at 2.66 eV, and at 3.01 eV all of them do, a spread of 0.34 eV. By axis, it is first reached at 2.66 eV along a, 2.95 eV along b and 3.01 eV along c.", "Up to 9 eV, the mean ε₂, smoothed by 0.1 eV, has peaks of 1.6 at 3.6 eV, 1.9 at 5.0 eV, 4.8 at 6.0 eV and 5.3 at 7.0 eV.", "The mean index rises by 0.0927 from 656 to 486 nm, for an Abbe number of 13.0, which doesn't count, since the crystal absorbs at or near those wavelengths.", "Sunlight (AM1.5G) offers 7.5 mA/cm² above the band gap of 2.40 eV, of which a film 500 nm thick on a mirror, with no reflection at its front, absorbs 3.7 by direct transitions. With only the radiative loss of a perfect absorber with that gap, a film's efficiency would be 7.0%. That is as uncertain as the absorption near the edge.", "The shift exceeds the gap that it corrects, so the strength of the absorption near the edge is uncertain. Where that absorption is strong, the index is uncertain too, even at long wavelengths. In a magnet one shift for all transitions is crude, and those within an ion's own shell, which colour many such crystals, are missing. Local fields would lower the index and the absorption most for light polarised perpendicular to its layers. In our tests on four layered semiconductors, that index less the one within the layers was 0.2 to 0.6 too high, so a large birefringence may be half the real one, and a small one many times too small or of the wrong sign.", "The remaining notes are on the crystal's structure and ground state.", "The magnetic order is undecided, since the lowest states are too close to rank with confidence."]}, "run_times": {"this_property": ["HSE06 single point with band energies (6 atoms, 64 k-points, bands at 1 k-point, spin-polarised): 8 s on 16 vCPUs (AMD EPYC).", "r²SCAN+U+rVV10 single point with independent-particle optics (6 atoms, 448 k-points, 224-point k-mesh for the optics, 61 bands, k·p interpolation between the k-points, spin-polarised): 48 s on 4 vCPUs (AMD EPYC).", "r²SCAN+U+rVV10 single point with independent-particle optics (6 atoms, 448 k-points, 1 k-point for the optics, 19 empty bands, spin-polarised): 1.7 min on 4 vCPUs (Intel Xeon).", "Together these used 12 vCPU-minutes."]}}